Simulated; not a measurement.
{"formula": "Zr4FeNiAs2", "space_group": "Pm", "property": "orbital make-up of the electronic states", "method": {"name": "r²SCAN, with Löwdin's projections of the states", "program": "our DFT code", "known_error": "In our tests on 61 crystals, our DFT code and VASP agreed within 0.05 eV on a centre and 1 point on a share nine times in ten, but another choice of orbitals often changes a share by 10 to 60% of itself, and typically moves a centre by 0.1 eV, or by 0.3 for an early metal's d and 0.7 for a metal's p."}, "notes": ["Our DFT code projects the states on free atoms' orbitals, made orthogonal by Löwdin's method, and our own script averages over energy, so counts and shares are approximate.", "A shell's centre is the mean energy of the middle 80% of its filled states, over all its element's atoms, and its marks are the means around their 10% and 90% points. Its count includes its share of the bonds, so a formally empty shell has one too.", "Energies are from the Fermi level, and states are counted down to −12 eV, or −17 for Zr 4d, As 4s and As 4p. A shell may have gaps between its marks, so its centre is a mean and needn't be a level. Weight in a distant band can pull a mark far out, and the centre too.", "Densities of states are of both spins, and are converged to about 5%, except beside narrow peaks and in dips. Those at the Fermi level are averaged over about 0.1 eV, so beside a steep edge they take in its tail.", "The rest of the states lies in shells that aren't named, such as most elements' outer s, or in no orbital, as between the atoms. Most metals' empty p shells aren't projected on, so their neighbours' counts and shares take in part of that weight.", "The remaining notes are on the crystal's structure and ground state.", "r²SCAN puts the magnetic metals Cr, Fe and Co too low in energy beside many of their compounds, so one that has been made can seem unstable, most of all where that element is among its competing phases.", "r²SCAN can give a metal moments that are too large, or that the real one lacks, and can choose the wrong order."], "caution": "The crystal's structure or ground state is in some doubt; see the notes after the results.", "values": {"filled_shells": {"Zr 4d": {"electrons_per_atom": 3.1, "centre_eV": -2.01, "lower_mark_eV": -5.4, "upper_mark_eV": -0.3}, "Fe 3d": {"electrons_per_atom": 6.8, "centre_eV": -2.1, "lower_mark_eV": -3.7, "upper_mark_eV": -0.6}, "Ni 3d": {"electrons_per_atom": 8.8, "centre_eV": -2.23, "lower_mark_eV": -3.4, "upper_mark_eV": -1.2}, "As 4s": {"electrons_per_atom": 1.5, "centre_eV": -11.98, "lower_mark_eV": -12.4, "upper_mark_eV": -8.7}, "As 4p": {"electrons_per_atom": 3.8, "centre_eV": -4.11, "lower_mark_eV": -5.7, "upper_mark_eV": -1.4}}, "states_at_the_fermi_level_per_eV_per_atom": 0.56, "mean_states_per_eV_per_atom_in_ranges_from_the_fermi_level": {"−1.5 to 0 eV": 0.92, "−0.3 to 0 eV": 0.71, "0 to 0.3 eV": 0.57, "0 to 1.5 eV": 0.58}, "shares_at_the_fermi_level_percent": {"Zr 4d": 62, "Fe 3d": 15, "Ni 3d": 9, "As 4p": 4, "the rest": 10}, "states_at_the_fermi_level_per_eV_per_atom_of_its_element": {"Zr 4d": 0.7, "Fe 3d": 0.65, "Ni 3d": 0.4, "As 4s": 0.009, "As 4p": 0.097}}, "structure": {"cell": {"a": 5.372, "b": 3.719, "c": 7.622, "beta": 110.08}, "sites": [["Zr", "1a", 0, 0, 0], ["Zr", "1a", 0.4718, 0, 0.483], ["Zr", "1b", 0.0643, 0.5, 0.6452], ["Zr", "1b", 0.5426, 0.5, 0.1292], ["Fe", "1a", 0.3911, 0, 0.8585], ["Ni", "1b", 0.1363, 0.5, 0.2768], ["As", "1a", 0.9063, 0, 0.3534], ["As", "1b", 0.6356, 0.5, 0.7751]], "relaxed_in": "r²SCAN", "starting_structure": "a calculated one from the Open Quantum Materials Database"}, "ground_state": {"method": "r²SCAN", "program": "our DFT code", "energy_above_hull_meV_per_atom": 67, "magnetic_order": "antiferromagnetic"}, "notes_on_the_results": {"notes": ["Within 1.5 eV of the Fermi level the density of states, per eV and atom and averaged over about 0.1 eV, is highest (1.06) at −1.35 eV. Within 1.5 eV of the Fermi level it is lowest (0.47) at +1.00 eV.", "The remaining notes are on the crystal's structure and ground state.", "In its magnetic order, a distortion shifts atoms by up to 0.04 Å, which is averaged out in the structure that is given."]}, "run_times": {"this_property": ["Our DFT code, r²SCAN single point with density of states (32 atoms, 5×5×5 k-mesh, 576-point k-mesh for the density of states, spin-polarised): 12 min on 16 vCPUs (AMD EPYC)."]}}